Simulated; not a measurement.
{"formula": "Ti3Mo2Si3", "space_group": "Amm2", "property": "electric field gradients and quadrupole couplings", "method": {"name": "r²SCAN", "program": "dft", "known_error": "In our tests on 74 crystals, none a known magnet or with a U, 83 quadrupole couplings lay typically 10% from the measured ones, but small ones can be far off, and in four salts with nearly degenerate d orbitals Fe's Mössbauer splittings were mostly 1.6 to 3 times too large."}, "notes": ["The gradients are for atoms at rest. Vzz is the tensor's principal value of largest size. A coupling is the size of eQVzz/h, for the isotope's tabulated quadrupole moment Q (Stone, IAEA, INDC(NDS)-0833, 2021). A site's number counts its element's sites in the structure's order.", "The gradients are those of the magnetic state, whose order, uneven filling of the orbitals or slight distortion can give a site a gradient or an asymmetry that the structure's symmetry forbids. Where it makes a site's atoms differ, the largest is given. An NQR line leaves out the hyperfine field of that order, which would split it."], "caution": "Some of these results are doubtful; see the notes after them.", "values": {"sites": {"Ti1": {"Vzz_1e21_V_per_m2": -2.84, "asymmetry": 0.32, "Vzz_axis": "towards a neighbouring Si", "isotope": "49Ti", "quadrupole_coupling_size_MHz": 17.0, "highest_NQR_line_MHz": 3.6}, "Ti2": {"Vzz_1e21_V_per_m2": -1.31, "asymmetry": 0.96, "Vzz_axis": "towards a neighbouring Ti", "isotope": "49Ti", "quadrupole_coupling_size_MHz": 7.81, "highest_NQR_line_MHz": 1.51}, "Mo1": {"Vzz_1e21_V_per_m2": 3.13, "asymmetry": 0.58, "isotope": "95Mo", "quadrupole_coupling_size_MHz": 1.66, "highest_NQR_line_MHz": 0.472}, "Mo2": {"Vzz_1e21_V_per_m2": -2.99, "asymmetry": 0.42, "isotope": "95Mo", "quadrupole_coupling_size_MHz": 1.59, "highest_NQR_line_MHz": 0.462}, "Mo3": {"Vzz_1e21_V_per_m2": -4.19, "asymmetry": 0.3, "isotope": "95Mo", "quadrupole_coupling_size_MHz": 2.23, "highest_NQR_line_MHz": 0.657}, "Si1": {"Vzz_1e21_V_per_m2": 3.14, "asymmetry": 0.86}, "Si2": {"Vzz_1e21_V_per_m2": 3.43, "asymmetry": 0.43}, "Si3": {"Vzz_1e21_V_per_m2": 3.56, "asymmetry": 0.93}, "Si4": {"Vzz_1e21_V_per_m2": 4.13, "asymmetry": 0.42}}}, "structure": {"cell": {"a": 5.033, "b": 12.637, "c": 7.417}, "sites": [["Ti", "4d", 0, 0.1147, 0], ["Ti", "8f", 0.2503, 0.1664, 0.3871], ["Mo", "2a", 0, 0, 0.6351], ["Mo", "2b", 0.5, 0, 0.1537], ["Mo", "4e", 0.5, 0.1315, 0.7569], ["Si", "2a", 0, 0, 0.2836], ["Si", "2b", 0.5, 0, 0.501], ["Si", "4d", 0, 0.199, 0.6863], ["Si", "4e", 0.5, 0.1936, 0.0804]], "relaxed_in": "r²SCAN", "starting_structure": "a calculated one from the Materials Project"}, "ground_state": {"method": "r²SCAN", "program": "dft", "energy_above_hull_meV_per_atom": 93, "magnetic_order": "ferromagnetic", "kind_of_order_is_decided_in_this_method": false}, "notes_on_the_results": {"notes": ["At Mo1, Mo2, Mo3, Si1, Si2, Si3 and Si4, a coarser mesh of k-points may change the gradient by up to a quarter, or by 0.04 × 10²¹ V/m² where it is small.", "Where the asymmetry is near 1, Vzz's sign and axis say little.", "The remaining notes are on the crystal's structure and ground state.", "The magnetic order is undecided, since a rougher run with opposed spins, which are slight within the atomic spheres, ended near or below parallel spins and wasn't followed up. DFT often gives a metal weak moments that the real one lacks, so this one's may not be real."]}, "run_times": {"this_property": ["r²SCAN single point with electric field gradients, 2 runs (16 atoms, spin-polarised): 58 s (384 k-points) and 93 s (864 k-points) on 16 vCPUs (AMD EPYC)."]}}